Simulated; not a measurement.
{"formula": "Tb10B2Br15", "space_group": "P-1", "property": "orbital make-up of the electronic states", "method": {"name": "r²SCAN+rVV10, with Löwdin's projections of the states", "program": "our DFT code", "known_error": "In our tests on 61 crystals, our DFT code and VASP agreed within 0.05 eV on a centre and 1 point on a share nine times in ten, but another choice of orbitals often changes a share by 10 to 60% of itself, and typically moves a centre by 0.1 eV, or by 0.3 for an early metal's d and 0.7 for a metal's p."}, "notes": ["Our DFT code projects the states on free atoms' orbitals, made orthogonal by Löwdin's method, and our own script averages over energy, so counts and shares are approximate.", "A shell's centre is the mean energy of the middle 80% of its filled states, over all its element's atoms, and its marks are the means around their 10% and 90% points. Its count includes its share of the bonds, so a formally empty shell has one too.", "Energies are from the Fermi level, and states are counted down to −17 eV. A shell may have gaps between its marks, so its centre is a mean and needn't be a level. Weight in a distant band can pull a mark far out, and the centre too.", "Densities of states are of both spins, and are converged to about 5%, except beside narrow peaks and in dips. Those at the Fermi level are averaged over about 0.1 eV, so beside a steep edge they take in its tail.", "The rest of the states lies in shells that aren't named, such as most elements' outer s, or in no orbital, as between the atoms. Most metals' empty p shells aren't projected on, so their neighbours' counts and shares take in part of that weight.", "The d shell of Tb is wide enough to take in part of the neighbours' states, so its weight in the filled states and at the Fermi level can be too high.", "These states are calculated without spin–orbit coupling, which would split Br 4p.", "The remaining notes are on the crystal's structure and ground state.", "Tb is calculated as trivalent, with its 4f electrons held in the core, so their moment and levels are left out. Its PAW file is pslibrary's, regenerated with an added f projector that was set by agreement with VASP."], "values": {"filled_shells": {"Tb 5d": {"electrons_per_atom": 1.9, "centre_eV": -3.2, "lower_mark_eV": -6.4, "upper_mark_eV": -0.2}, "B 2p": {"electrons_per_atom": 2.6, "centre_eV": -1.61, "lower_mark_eV": -2.1, "upper_mark_eV": -1.3}, "Br 4p": {"electrons_per_atom": 5.3, "centre_eV": -5.28, "lower_mark_eV": -6.5, "upper_mark_eV": -4.2}}, "states_at_the_fermi_level_per_eV_per_atom": 0.3, "mean_states_per_eV_per_atom_in_ranges_from_the_fermi_level": {"−1.5 to 0 eV": 0.22, "−0.3 to 0 eV": 0.33, "0 to 0.3 eV": 0.14, "0 to 1.5 eV": 0.25}, "shares_at_the_fermi_level_percent": {"Tb 5d": 91, "Br 4p": 5, "B 2p": 1, "the rest": 3}, "states_at_the_fermi_level_per_eV_per_atom_of_its_element": {"Tb 5d": 0.73, "B 2p": 0.022, "Br 4p": 0.029}}, "structure": {"cell": {"a": 8.92, "b": 9.689, "c": 10.494, "alpha": 91.09, "beta": 114.54, "gamma": 110.93}, "sites": [["Tb", "2i", 0.1983, 0.5876, 0.7199], ["Tb", "2i", 0.2751, 0.9243, 0.9505], ["Tb", "2i", 0.3246, 0.2568, 0.1807], ["Tb", "2i", 0.4159, 0.9625, 0.6747], ["Tb", "2i", 0.4747, 0.2972, 0.9024], ["B", "2i", 0.4671, 0.8168, 0.8753], ["Br", "1a", 0, 0, 0], ["Br", "2i", 0.0627, 0.348, 0.2326], ["Br", "2i", 0.1139, 0.7038, 0.4655], ["Br", "2i", 0.1569, 0.0571, 0.698], ["Br", "2i", 0.2244, 0.4077, 0.9413], ["Br", "2i", 0.2811, 0.7562, 0.1802], ["Br", "2i", 0.3568, 0.1158, 0.4186], ["Br", "2i", 0.4059, 0.4573, 0.6496]], "relaxed_in": "r²SCAN+rVV10", "starting_structure": "a measured one from the Crystallography Open Database"}, "ground_state": {"method": "r²SCAN+rVV10", "program": "our DFT code", "energy_above_hull_meV_per_atom": 0, "magnetic_order_without_4f_moments": "none"}, "notes_on_the_results": {"notes": ["Within 1.5 eV of the Fermi level the density of states, per eV and atom and averaged over about 0.1 eV, is highest (0.71) at −1.35 eV. It stays above half of that from −1.93 to −1.27 eV, which reaches beyond those 1.5 eV. Unaveraged, it is under 0.002, as in a gap or a very light band, from about −1.27 to −0.62 eV."]}, "run_times": {"this_property": ["Our DFT code, r²SCAN+rVV10 single point with density of states (27 atoms, 80 k-points, 504-point k-mesh for the density of states): 14 min on 16 vCPUs (AMD EPYC)."]}}